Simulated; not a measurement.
{"material": "LaRu4P12", "space_group": "Im-3 (204)", "method": "Plane-wave PAW DFT in our DFT code, on a perfect, fully ordered crystal, which may really be disordered, or stable only at another pressure or temperature. The main method, r²SCAN, relaxed it at 0 K within its space group, and searched its primitive cell for a lower electronic or magnetic state. Its Fermi surface is in r²SCAN, PBEsol, LAK (the meta-GGA of Lebeda, Aschebrock and Kümmel), HSE06 and r²SCAN with spin–orbit coupling, all from that structure and any moments, with no further search. Spin–orbit coupling is left out unless it's named. The interpolated bands were cut into sheets at a row of energies, for a thermal mean at 295 K, and Chambers's formula was summed over the electrons' semiclassical orbits on them, without magnetic breakdown. Except in any section on phonons, the scattering isn't calculated. Every state is assumed to have either the same mean free path λ or the same relaxation time, whose size then cancels from the weak-field Hall coefficient.", "definitions": "The Hall tensor R is that of E = (R B) × J, and is negative for electrons. Its mean is a third of its trace. The Hall density is 1/|eR|, from that mean, and counts the carriers only for a single round pocket. ρλ is the resistivity times an equal path, and its mean is that of the mean conductivity. The Hall mobility is the size of the mean R over the mean resistivity, so in an anisotropic metal it mixes directions. It's left out where the anisotropy is extreme, or puts it above the mobility for every choice of axes. The ballistic conductance is per area of the named plane. x lies along a, y in the plane of a and b, and z at right angles to both.", "tests": "Our tests, as shares of a Hall tensor's largest component (or of 0.5e-10 m³/C, if that is more), for assumed scattering: in the main method, finer meshes and sheets moved about 4,000 metals' tensors at 0 K by a median 0.3%, about one in 100 by over 10%, and the worst by 56%. Our own sum over the triangles stands in for the orbits where the usual sheets failed, where ρλ differs over tenfold between directions, or where the tensors at 0 and 295 K lie very far apart. In PBEsol, VASP with BoltzTraP2 repeated 131 cells of up to 8 atoms within a median 2.5% for equal paths and 5% for equal times, though a tenth were over about 20% off, and the worst 73%. The finer settings moved the mean transverse magnetoresistance at 100 T nm by a median 0.3% of itself and up to 20%, where it's over 0.001%. HSE06's k-mesh is twice as coarse as the others', and neither it nor the phonons' meshes were tested.", "lab_check": "Our Hall coefficients missed their lab check, which was fixed beforehand for equal paths. In 15 nonmagnetic compounds at room temperature, two of them silicides and none an aluminide, the main method's differed from the measured ones by a median 59%, with one sign wrong, and 5 of 14 elements' signs were wrong too. For equal times the compounds' differed by 57%, with no sign wrong. With the phonons' own scattering they differed by 39%, with no sign wrong, in the 14 that gave a value. Most of the measurements are of films or were read off figures, and three doubtful ones were left out. Other studies of three of our worst misses, which we looked for only afterwards, differ from those used by up to tenfold and lie nearer to ours, so these figures may overstate our errors up to twofold.", "series": ["Crystals in Im-3 with 1 La, 12 P and 4 X in the primitive cell: Hall coefficients"], "with_the_phonons'_scattering": "Its phonons weren't calculated, so its stability is unchecked too.", "Hall_coefficient_at_295_K_for_assumed_scattering_1e-10_m3_C": {"r²SCAN": {"equal_mean_free_paths": 1.97, "equal_relaxation_times": 4.03}, "PBEsol": {"equal_mean_free_paths": 2.39, "equal_relaxation_times": 7.53}, "LAK": {"equal_mean_free_paths": 0.146, "equal_relaxation_times": 1.59}, "HSE06": {"equal_mean_free_paths": -1.49, "equal_relaxation_times": 0.745}, "r²SCAN with spin–orbit coupling": {"equal_mean_free_paths": 1.71, "equal_relaxation_times": 3.72}}, "its_mean_for_equal_paths": {"sign": "The methods disagree on its sign.", "range_across_methods_1e-10_m3_C": 3.88, "as_percent_of_their_mean_size": 250.0, "equal_times_give_the_opposite_sign_in": ["HSE06"]}, "from_that_mean": {"r²SCAN": {"sign": "as of holes", "Hall_density_1e22_per_cm3": 3.17, "Hall_density_per_atom": 0.493, "Hall_mobility_for_each_nm_of_path_cm2_V_s": 0.389}, "PBEsol": {"sign": "as of holes", "Hall_density_1e22_per_cm3": 2.61, "Hall_density_per_atom": 0.405, "Hall_mobility_for_each_nm_of_path_cm2_V_s": 0.486}, "LAK": {"sign": "as of holes", "Hall_density_1e22_per_cm3": 42.8, "Hall_density_per_atom": 6.66, "Hall_mobility_for_each_nm_of_path_cm2_V_s": 0.0278}, "r²SCAN with spin–orbit coupling": {"sign": "as of holes", "Hall_density_1e22_per_cm3": 3.66, "Hall_density_per_atom": 0.568, "Hall_mobility_for_each_nm_of_path_cm2_V_s": 0.337}}, "by_band_in_r²SCAN_for_equal_paths": {"about": "The bands near the Fermi level, upwards in energy, but for those with next to no part. Two that a screw axis sticks together on a face of the zone count as one.", "bands": [{"percent_of_the_conductivity": 0.0, "part_of_the_mean_Hall_coefficient_1e-10_m3_C": 0.011}, {"percent_of_the_conductivity": 1.0, "part_of_the_mean_Hall_coefficient_1e-10_m3_C": 1.27}, {"percent_of_the_conductivity": 1.7, "part_of_the_mean_Hall_coefficient_1e-10_m3_C": 1.72}, {"percent_of_the_conductivity": 97.3, "part_of_the_mean_Hall_coefficient_1e-10_m3_C": -1.03}]}, "magnetoresistance": {"about": "The rise of the resistivity in a field, in % and to no finer than 0.001, for equal paths. It depends only on the field times the path. A mean is over fields and currents along x, y and z. These values have no lab check.", "transverse_mean": {"r²SCAN": {"100 T nm": 0.92, "1000 T nm": 29.0}, "PBEsol": {"100 T nm": 1.0, "1000 T nm": 32.0}, "LAK": {"100 T nm": 0.75, "1000 T nm": 26.0}, "HSE06": {"100 T nm": 0.65, "1000 T nm": 23.0}, "r²SCAN with spin–orbit coupling": {"100 T nm": 0.9, "1000 T nm": 29.0}}, "longitudinal_mean": {"r²SCAN": {"100 T nm": 0.49, "1000 T nm": 15.0}, "PBEsol": {"100 T nm": 0.45, "1000 T nm": 14.0}, "LAK": {"100 T nm": 0.45, "1000 T nm": 15.0}, "HSE06": {"100 T nm": 0.47, "1000 T nm": 12.0}, "r²SCAN with spin–orbit coupling": {"100 T nm": 0.49, "1000 T nm": 15.0}}}, "Fermi_surface": {"r²SCAN": {"rho_lambda_1e-16_ohm_m2": 50.6, "mean_speed_1e5_m_s": 2.5, "ballistic_conductance_1e15_S_m2": {"(001)": 0.139, "(110)": 0.149, "(111)": 0.155}}, "PBEsol": {"rho_lambda_1e-16_ohm_m2": 49.2, "mean_speed_1e5_m_s": 2.41, "ballistic_conductance_1e15_S_m2": {"(001)": 0.144, "(110)": 0.153, "(111)": 0.158}}, "LAK": {"rho_lambda_1e-16_ohm_m2": 52.3, "mean_speed_1e5_m_s": 2.55, "ballistic_conductance_1e15_S_m2": {"(001)": 0.133, "(110)": 0.144, "(111)": 0.151}}, "HSE06": {"rho_lambda_1e-16_ohm_m2": 51.9, "mean_speed_1e5_m_s": 2.92, "ballistic_conductance_1e15_S_m2": {"(001)": 0.13, "(110)": 0.145, "(111)": 0.155}}, "r²SCAN with spin–orbit coupling": {"rho_lambda_1e-16_ohm_m2": 50.7, "mean_speed_1e5_m_s": 2.5, "ballistic_conductance_1e15_S_m2": {"(001)": 0.139, "(110)": 0.149, "(111)": 0.154}}}, "at_0_K": {"Hall_coefficient_1e-10_m3_C": {"r²SCAN": {"equal_mean_free_paths": 3.23, "equal_relaxation_times": 2.33}, "PBEsol": {"equal_mean_free_paths": 3.5, "equal_relaxation_times": 6.11}, "LAK": {"equal_mean_free_paths": 1.54, "equal_relaxation_times": 0.221}, "HSE06": {"equal_mean_free_paths": -1.59, "equal_relaxation_times": 0.258}, "r²SCAN with spin–orbit coupling": {"equal_mean_free_paths": 3.25, "equal_relaxation_times": 1.97}}, "largest_change_of_a_component_with_finer_meshes_and_sheets_in_r²SCAN": {"equal_mean_free_paths": {"1e-10_m3_C": 0.008, "percent_of_the_largest_component": 0.2}, "equal_relaxation_times": {"1e-10_m3_C": 0.005, "percent_of_the_largest_component": 0.2}}}, "copper_calculated_likewise": {"Hall_coefficient_at_295_K_1e-10_m3_C": {"with_the_phonons'_scattering": {"r²SCAN": -0.399, "PBEsol": -0.389, "RPBE": -0.477}, "equal_mean_free_paths": {"r²SCAN": -0.357, "PBEsol": -0.358, "LAK": -0.35, "HSE06": -0.375}, "equal_relaxation_times": {"r²SCAN": -0.452, "PBEsol": -0.453, "LAK": -0.444, "HSE06": -0.472}}, "transverse_magnetoresistance_at_100_T_nm_percent": {"r²SCAN": 0.027, "PBEsol": 0.027, "LAK": 0.027, "HSE06": 0.028}}, "structure_in_r²SCAN": {"conventional_cell": {"lengths_A": [8.085, 8.085, 8.085], "angles_deg": [90.0, 90.0, 90.0]}, "primitive_vectors_A": [[-4.0425, 4.0425, 4.0425], [4.0425, -4.0425, 4.0425], [4.0425, 4.0425, -4.0425]], "fractional_sites": [["La", 0.0, 0.0, 0.0], ["Ru", 0.5, 0.5, 0.5], ["Ru", 0.0, 0.0, 0.5], ["Ru", 0.0, 0.5, 0.0], ["Ru", 0.5, 0.0, 0.0], ["P", 0.5022, 0.3583, 0.1439], ["P", 0.2144, 0.3583, 0.8561], ["P", 0.7856, 0.6417, 0.1439], ["P", 0.4978, 0.6417, 0.8561], ["P", 0.1439, 0.5022, 0.3583], ["P", 0.8561, 0.2144, 0.3583], ["P", 0.1439, 0.7856, 0.6417], ["P", 0.8561, 0.4978, 0.6417], ["P", 0.3583, 0.1439, 0.5022], ["P", 0.3583, 0.8561, 0.2144], ["P", 0.6417, 0.1439, 0.7856], ["P", 0.6417, 0.8561, 0.4978]]}, "run_times": ["r²SCAN relaxation of the crystal, with a search for lower electronic states, in our DFT code (17 atoms): 109 s on 32 vCPUs (AMD EPYC).", "r²SCAN Fermi sheets at 295 K, with their orbits in a magnetic field, in our DFT code (17 atoms): 109 s on 16 vCPUs (Intel Xeon).", "r²SCAN Fermi sheets at 0 K, with their orbits in a magnetic field, in our DFT code, 2 runs (17 atoms): 25 to 59 s each on 16 vCPUs (Intel Xeon).", "PBEsol Fermi sheets at 295 K, with their orbits in a magnetic field, in our DFT code (17 atoms): 49 s on 16 vCPUs (AMD EPYC).", "PBEsol Fermi sheets at 0 K, with their orbits in a magnetic field, in our DFT code (17 atoms): 28 s on 16 vCPUs (Intel Xeon).", "LAK Fermi sheets at 295 K, with their orbits in a magnetic field, in our DFT code (17 atoms): 88 s on 16 vCPUs (Intel Xeon).", "LAK Fermi sheets at 0 K, with their orbits in a magnetic field, in our DFT code (17 atoms): 41 s on 16 vCPUs (AMD EPYC 9755).", "HSE06 Fermi sheets at 295 K, with their orbits in a magnetic field, in our DFT code (17 atoms): 263 s on 16 vCPUs (Intel Xeon).", "HSE06 Fermi sheets at 0 K, with their orbits in a magnetic field, in our DFT code (17 atoms): 134 s on 16 vCPUs (AMD EPYC 9755).", "r²SCAN with spin–orbit coupling Fermi sheets at 295 K, with their orbits in a magnetic field, in our DFT code (17 atoms): 189 s on 16 vCPUs (Intel Xeon).", "r²SCAN with spin–orbit coupling Fermi sheets at 0 K, with their orbits in a magnetic field, in our DFT code (17 atoms): 81 s on 16 vCPUs (Intel Xeon)."]}